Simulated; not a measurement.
{"formula": "Cu2CdGeSe2S2", "space_group": "C2", "property": "point defect", "of": {"defect": "F on S's site"}, "method": {"name": "HSE06 supercell at one k-point, with the atoms held where r²SCAN left them after a search in PBEsol, and corrected for its size", "program": "VASP 6.6.1, with our DFT code for the band gap and the permittivities, our DFT code for the step to the valence-band top, and pydefect 0.10.1 for the correction", "known_error": "Twenty donors' levels were 0.13 eV from measured ones on average, but the eight deeper than 0.1 eV were 0.3 off and the worst 1.2. Any check of this hybrid's levels against measurement, here or in the notes, used r²SCAN's step from the supercell's highest filled level to the valence-band top. None was repeated with the hybrid's own step, which is used here. That step is calculated in our DFT code, and is taken to be the same in VASP."}, "notes": ["Only the nearest neighbours are listed, so longer bonds may be left out.", "The remaining notes are on the crystal's structure and ground state.", "r²SCAN puts Cu's and Ag's filled d levels too high, so such a compound's gap is typically 0.6 to 1.1 eV too narrow, and can close."], "caution": "Some of these results are doubtful; see the notes after them.", "structure": {"cell": {"a": 12.092, "b": 5.626, "c": 5.64, "beta": 117.02}, "sites": [["Cu", "4c", 0.2505, 0, 0.2798], ["Cd", "2a", 0, 0.4955, 0], ["Ge", "2b", 0, 0.015, 0.5], ["Se", "4c", 0.1381, 0.7775, 0.8663], ["S", "4c", 0.1313, 0.2344, 0.4021]], "relaxed_in": "r²SCAN", "starting_structure": "a calculated one from the Open Quantum Materials Database"}, "values": {"host_band_gap_eV": 1.2, "stable_charges": [1, -1], "transition_levels": [{"charges": "+1/-1", "above_valence_band_eV": 0.91, "below_conduction_band_eV": 0.29}]}, "ground_state": {"method": "r²SCAN", "program": "our DFT code", "energy_above_hull_meV_per_atom": 12, "magnetic_order": "none"}, "notes_on_the_results": {"notes": ["Charges from +1 to −1 were calculated, in a supercell of 48 atoms whose images lie 10.4 Å apart. There, at one mean-value k-point, away from Γ, VASP relaxed eleven defect structures with PBEsol, and then, with r²SCAN, the best at each charge that the defect held. A relaxation stops, often at its first step in the second functional, once it is predicted to gain under 4 meV more in the first or 8 meV in the second, and that gain is counted. One that runs out of steps may have up to 50 meV left. The size correction (after Kumagai and Oba) uses a static permittivity of 11.2 to 11.5 by axis, from our DFT code's perturbation theory with r²SCAN. That functional gives this crystal a direct gap of only 0.44 eV, so the permittivity is a rough one, from a coarse k-mesh that avoids the points of high symmetry.", "VASP then ran HSE06 on three of the defect's structures and on the perfect cell, with the atoms held. Those are the states that were stable in r²SCAN or might become so, and the hybrid hasn't tested any other charge. The valence-band top is the perfect cell's highest level, moved by HSE06's own step from its k-point to the true top, and the gap of 1.2 eV is HSE06's by our DFT code. The step from the perfect cell's highest filled level to the valence-band top is 0.22 eV, by two HSE06 runs in our DFT code on r²SCAN's structures: the perfect supercell at its one k-point, and the crystal's own cell on a k-mesh. Having only one k-point shifts that level, usually downwards through the exact exchange, and counting the step from it cancels that error.", "As the Fermi level rises through the gap, the defect's charge goes from +1 to −1. (+1/−1) lies 0.91 eV above the valence-band top and 0.29 eV below the conduction-band bottom. It takes more than one electron at once (negative U), and there the charge 0 lies 0.28 eV higher by a hydrogen-like estimate.", "Counting from the valence-band top, the study from r²SCAN's energies, in the same gap, has (+1/−1) at 0.84 eV.", "At a charge of +1, it has 1 Ge at 1.84 Å and 1 Cd at 2.45 Å, where S had 2 Cu at 2.28 Å, 1 Ge at 2.27 Å and 1 Cd at 2.56 Å (of which 2 Cu are now 3.47 to 3.49 Å away), and lies 0.8 Å off the site, and 2 Cu atoms have moved 0.7 Å away from the defect's site. At a charge of −1, it has 2 Cu at 2.17 to 2.20 Å and 1 Cd at 2.24 Å, where S had 2 Cu at 2.28 Å, 1 Ge at 2.27 Å and 1 Cd at 2.56 Å (of which 1 Ge is now 2.92 Å away), and lies 0.9 Å off the site."]}, "run_times": {"this_property": ["Our DFT code, r²SCAN single point (8 atoms, 60 k-points): 11 s on 4 vCPUs (Intel Xeon 6975P-C).", "Our DFT code, HSE06 single point with band energies (8 atoms, 5×5×5 k-mesh, bands at 2 k-points): 2.0 min on 16 vCPUs (AMD EPYC).", "Our DFT code, r²SCAN single point with band energies (8 atoms, 5×5×5 k-mesh, bands at 4 k-points): 14 s on 4 vCPUs (AMD EPYC).", "Our DFT code, r²SCAN DFPT permittivity and Born charges with their ground state (8 atoms, 48 k-points): 1.8 min on 16 vCPUs (AMD EPYC).", "Our DFT code, r²SCAN DFPT Γ-point phonons with their ground state (8 atoms, 48 k-points): 12 min on 16 vCPUs (AMD EPYC).", "pydefect, finite-size charge corrections, 14 runs: 2 to 3 s each on 4 vCPUs, summing to 34 s.", "Our DFT code, HSE06 single point of the perfect supercell for the step to the valence-band top (48 atoms, 1 k-point): 36 s on 16 vCPUs (Intel Xeon).", "Our DFT code, HSE06 single point with band edges for the step to the valence-band top (8 atoms, 125 k-points): 17 s on 16 vCPUs (Intel Xeon).", "Its runs, timed or not, include those on the perfect crystal, and the semilocal search for the defect's structures."]}}